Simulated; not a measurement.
{"formula": "BaMgCuAs2", "space_group": "I-4m2", "property": "electric field gradients and quadrupole couplings", "method": {"name": "r²SCAN", "program": "dft", "known_error": "In our tests on 74 crystals, 83 quadrupole couplings of various elements lay typically 10% from the measured ones, and within 25% four times in five, though small ones can be far off."}, "notes": ["The gradients are for atoms at rest. Vzz is the tensor's principal value of largest size. A coupling is the size of eQVzz/h, for the isotope's tabulated quadrupole moment Q (Stone, IAEA, INDC(NDS)-0833, 2021)."], "caution": "Some of these results are doubtful; see the notes after them.", "values": {"sites": {"Ba": {"Vzz_1e21_V_per_m2": 1.25, "asymmetry": 0.0, "isotope": "137Ba", "quadrupole_coupling_size_MHz": 7.13, "highest_NQR_line_MHz": 3.56}, "Mg": {"Vzz_1e21_V_per_m2": 0.36, "asymmetry": 0.0, "isotope": "25Mg", "quadrupole_coupling_size_MHz": 1.73, "highest_NQR_line_MHz": 0.519}, "Cu": {"Vzz_1e21_V_per_m2": -0.29, "asymmetry": 0.0, "Vzz_axis": "along c", "isotope": "63Cu", "quadrupole_coupling_size_MHz": 1.56, "highest_NQR_line_MHz": 0.78}, "As": {"Vzz_1e21_V_per_m2": -10.4, "asymmetry": 0.33, "isotope": "75As", "quadrupole_coupling_size_MHz": 78.4, "highest_NQR_line_MHz": 39.9}}}, "structure": {"cell": {"a": 4.225, "c": 12.915}, "sites": [["Ba", "2a", 0, 0, 0], ["Mg", "2c", 0, 0.5, 0.25], ["Cu", "2d", 0, 0.5, 0.75], ["As", "4e", 0, 0, 0.3641]], "relaxed_in": "r²SCAN", "starting_structure": "a calculated one from the Alexandria database"}, "ground_state": {"method": "r²SCAN", "program": "dft", "energy_above_hull_meV_per_atom": 75, "magnetic_order": "none"}, "notes_on_the_results": {"notes": ["By Löwdin's projections, Cu's d orbitals hold 9.74 electrons, and dxy + dx²−y² − (dxz + dyz)/2 − dz² is −0.01, with z along the axis of Vzz. These counts move charge from anions to cations, so they compare only between sites with like neighbours, and to about 0.03 electron. A positive imbalance makes Vzz more positive, but uneven p orbitals, which aren't counted, often outweigh it.", "At Ba, Mg and As, a coarser mesh of k-points may change the gradient by up to a quarter, or by 0.04 × 10²¹ V/m² where it is small."]}, "run_times": {"this_property": ["r²SCAN single point with electric field gradients (5 atoms, 4,000 k-points): 17 s on 16 vCPUs (AMD EPYC).", "r²SCAN single point with electric field gradients (5 atoms, 1,728 k-points): 30 s on 4 vCPUs (AMD EPYC).", "r²SCAN single point (5 atoms, 800 k-points): 22 s on 4 vCPUs (AMD EPYC).", "Together these used 8.0 vCPU-minutes."]}}